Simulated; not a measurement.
{"material": "amorphous SiO₂/largely crystalline HfO₂ with an oxide layer of 75% Ti and 25% Mo", "family": "dipole layers between amorphous silica and largely crystalline hafnia", "design": {"dopant": "Ti", "codopant": "Mo", "share": 25}, "added_cations_1e14_per_cm2": {"Mo": 1.81, "Ti": 5.44}, "method": "Learned potentials made this structure. NEP89 quenched the two films, and PET-MAD relaxed them, and then, with every mass set to 25 u, melted the middle of the stack at 5000 K, held it at 3200 K for 4.5 ps, cooled it to 1400 K in 9 ps and then to 100 K, and relaxed it. r²SCAN at 500 eV (PAW, Γ point, dipole correction) then relaxed it for up to 12 steps, towards 0.12 eV/Å. Atoms tagged 0 stayed where the potentials put them, and those tagged 2 moved as one body. The undoped stacks' and crystalline oxides' values were calculated beforehand in the DFT code, with the same PAW files. A threshold shift is the vacuum step of a blank, which is the same stack with a layer of HfO₂, less this stack's.", "check_against_measurements": "This method missed its check: for six elements, differences between mean shifts were 0.32 V off, where 0.25 was allowed and predicting no change gives 0.44. That supports a large change's direction, and not its size. The other quantities are unchecked. No measured shift was compared for Mo. Measured with Ti alone, in other stacks: about +0.25 V for 1 nm of its oxide (Maeng et al., Applied Physics Letters 96, 082905, 2010).", "limits": "There is no silicon channel, gate metal or fixed charge, and the layer was put at the interface by hand. The potentials have no explicit long-range electrostatics. PET-MAD's energies favour large dipoles more than r²SCAN's do, so it probably exaggerates differences between layers. The slab's free faces can set its gap. The melt's height is fixed by an assumed volume for each oxide, which the added thickness mostly repeats.", "note": "This is one small glass. Its step scatters from glass to glass by 0.6 to 1.2 V, depending on the layer, so only the mean of many is a prediction. A state's shares are as the DFT code divides it among the atoms, and another division would give other shares.", "zero_of_the_shifts": "The blank only adds HfO₂ to HfO₂, which should shift nothing, yet its vacuum step lies 0.26 ± 0.05 V from that of the stack with no layer, for an unknown cause. So the zero of these shifts is unsure by about that much, and those from the blank were mostly more negative than the measured ones. This layer's mean shift is negative from the blank and positive from the stack with no layer, so the calculation doesn't show which way it moves a threshold.", "threshold_shift_of_all_cells_V": {"mean": -0.128, "standard_error": 0.061, "cells": 125, "mean_from_the_stack_with_no_layer": 0.131}, "r2SCAN": {"vacuum_step_hafnia_less_silica_eV": -1.198, "slab_gap_eV": 2.845, "highest_filled_state_shares": {"O": 0.94, "Si": 0.0, "Hf": 0.04, "Ti": 0.01, "Mo": 0.0}, "lowest_empty_state_shares": {"O": 0.36, "Si": 0.01, "Hf": 0.03, "Ti": 0.08, "Mo": 0.53}, "threshold_shift_V": -0.657, "largest_force_left_eV_per_angstrom": 0.108, "dopants": {"Mo": {"effective_coordination_number": 4.34, "oxygen_bond_angstrom": 1.816, "share_of_its_oxygens_on_Si": 0.22, "share_of_its_oxygens_on_Hf": 0.33}, "Ti": {"effective_coordination_number": 4.81, "oxygen_bond_angstrom": 1.901, "share_of_its_oxygens_on_Si": 0.17, "share_of_its_oxygens_on_Hf": 0.83}}, "Si_O_Si_bridges": 43, "oxygens_on_one_Si": 10, "O_O_bonds": 0}, "structure_from_the_learned_potentials": {"cell_angstrom": [10.5, 10.5, 29.0], "elements": "O O O O O O O O O O Si O O Si O Si O Si Si Si O O Si O Si Si O O O O O O O O O Si Si Si Si O O O O Si Si Si Si O O O O O O Si O Si Si Si O Si Si O O O Si O O O O O O O Hf O O Hf O O O Hf Hf O Hf O Hf Hf Hf Hf O Hf O O Hf O O O Hf Hf Hf O O O O O O O O O O O O Hf Hf O Hf Hf O O O Hf O O Hf O O O O O Hf O O O O O O Hf O O Hf O O O O Hf Ti O O Ti Ti Ti O O O O O Ti O O O O O O O Mo Ti O O Mo O O", "tags": "00000010100110011001011100111000000101111111001101010010101110101011111111121122221111221121212211222221111222121122121111112121212212212211222211111111111111111111111111", "positions_angstrom": [[5.554, 1.892, 6.024], [6.562, 4.452, 5.516], [10.26, 9.547, 7.462], [0.335, 1.472, 8.58], [4.855, 10.169, 7.389], [3.696, 0.195, 5.048], [8.357, 5.752, 11.53], [0.95, 10.071, 5.135], [1.213, 4.774, 10.073], [6.982, 8.707, 7.49], [5.445, 3.518, 6.319], [3.146, 7.892, 13.531], [6.862, 1.856, 18.181], [2.313, 3.588, 5.952], [0.058, 5.784, 7.727], [3.545, 7.035, 9.359], [7.848, 6.248, 15.6], [0.138, 5.9, 6.113], [1.889, 1.726, 8.184], [3.511, 7.088, 12.175], [4.656, 7.613, 8.294], [2.113, 6.855, 8.662], [7.896, 8.54, 19.039], [7.87, 3.852, 9.722], [2.177, 0.62, 5.508], [10.296, 10.442, 8.79], [8.284, 8.231, 17.525], [2.234, 0.799, 11.634], [0.865, 3.823, 12.546], [8.821, 9.131, 5.431], [3.919, 3.954, 5.861], [5.776, 3.847, 7.908], [0.394, 7.495, 5.763], [2.238, 0.575, 7.117], [6.264, 9.827, 5.248], [5.627, 10.386, 11.139], [7.304, 8.705, 5.876], [3.334, 1.817, 10.889], [0.776, 6.048, 9.138], [10.388, 6.93, 12.625], [8.824, 10.397, 9.479], [6.404, 5.946, 9.68], [2.522, 5.803, 12.175], [1.926, 4.458, 11.511], [7.601, 5.665, 5.959], [6.919, 4.729, 8.712], [8.586, 10.06, 11.066], [4.76, 9.615, 12.273], [7.612, 5.646, 7.581], [4.013, 5.562, 9.94], [9.173, 5.46, 5.512], [6.075, 6.748, 18.141], [2.057, 3.175, 7.5], [10.387, 9.056, 5.919], [0.825, 9.828, 9.953], [5.102, 0.3, 5.905], [5.376, 5.568, 10.871], [5.566, 8.991, 8.254], [8.366, 3.291, 12.447], [0.88, 10.34, 11.505], [7.739, 4.252, 11.333], [7.103, 7.134, 5.422], [5.063, 6.592, 12.087], [1.957, 2.213, 5.086], [9.362, 7.001, 11.373], [1.336, 4.87, 5.602], [5.715, 9.511, 9.772], [8.622, 8.454, 11.345], [3.13, 3.335, 11.381], [10.232, 6.92, 10.006], [2.937, 1.664, 9.356], [7.171, 0.151, 11.567], [4.961, 2.736, 17.817], [6.344, 9.145, 19.228], [4.708, 6.523, 15.579], [1.336, 7.272, 22.419], [7.816, 3.511, 16.131], [8.356, 4.616, 19.9], [8.335, 5.907, 23.895], [10.086, 4.608, 23.524], [4.838, 2.023, 22.422], [4.838, 5.904, 23.892], [9.432, 7.04, 16.45], [8.295, 1.806, 20.324], [10.088, 5.842, 19.579], [6.209, 5.611, 16.443], [6.584, 9.856, 23.522], [6.588, 4.611, 23.522], [1.218, 3.437, 16.423], [6.618, 0.662, 19.754], [6.584, 8.384, 22.13], [1.418, 6.921, 20.305], [1.335, 2.022, 22.424], [0.957, 9.787, 19.635], [1.334, 8.712, 23.945], [8.333, 0.654, 23.899], [4.377, 2.864, 14.568], [10.107, 0.796, 19.834], [10.083, 9.858, 23.522], [3.086, 3.133, 22.138], [10.086, 3.134, 22.136], [8.332, 8.713, 23.942], [4.839, 3.464, 23.949], [4.506, 8.885, 17.019], [4.553, 0.645, 18.289], [3.409, 9.161, 19.524], [4.883, 7.047, 20.341], [4.832, 0.654, 23.894], [10.086, 8.383, 22.132], [3.085, 8.385, 22.132], [9.788, 3.974, 14.596], [8.335, 7.272, 22.417], [3.211, 7.746, 15.72], [0.128, 7.329, 18.218], [4.834, 7.272, 22.418], [3.087, 4.608, 23.524], [1.382, 1.822, 20.307], [1.336, 5.903, 23.893], [9.786, 8.375, 14.916], [6.413, 5.562, 19.848], [8.241, 7.277, 20.07], [4.851, 1.632, 20.356], [3.015, 5.369, 19.782], [8.436, 1.358, 14.542], [8.336, 3.465, 23.949], [5.032, 3.929, 16.189], [10.083, 5.855, 21.937], [6.278, 3.1, 13.993], [8.336, 2.021, 22.424], [4.794, 4.51, 20.138], [1.335, 3.461, 23.952], [3.078, 0.606, 21.938], [8.58, 9.937, 19.536], [3.086, 5.857, 21.938], [10.081, 0.605, 21.939], [3.046, 0.619, 19.808], [4.835, 8.712, 23.945], [6.583, 0.606, 21.938], [8.359, 3.437, 18.198], [3.2, 3.518, 18.495], [1.332, 0.653, 23.896], [6.587, 5.856, 21.935], [6.588, 3.134, 22.135], [3.084, 9.859, 23.523], [1.421, 2.916, 18.084], [9.852, 0.295, 11.824], [3.209, 9.802, 15.066], [0.635, 7.918, 13.924], [4.714, 8.037, 18.7], [1.625, 8.296, 18.799], [2.03, 8.994, 17.133], [3.874, 1.276, 13.485], [4.863, 1.312, 10.935], [2.746, 3.974, 14.338], [6.088, 4.282, 11.546], [3.274, 10.128, 13.249], [3.194, 6.797, 18.289], [4.12, 1.649, 16.139], [1.103, 4.506, 19.349], [9.383, 5.21, 17.689], [1.339, 6.931, 15.335], [10.046, 2.233, 18.349], [1.33, 9.419, 12.774], [0.993, 3.355, 14.427], [3.402, 0.009, 16.885], [6.439, 4.306, 18.175], [2.124, 1.095, 17.925], [8.063, 2.975, 14.379], [0.99, 1.677, 14.313], [3.276, 7.894, 10.745]]}, "structure_after_r2SCAN": {"cell_angstrom": [10.5, 10.5, 29.0], "elements": "O O O O O O O O O O Si O O Si O Si O Si Si Si O O Si O Si Si O O O O O O O O O Si Si Si Si O O O O Si Si Si Si O O O O O O Si O Si Si Si O Si Si O O O Si O O O O O O O Hf O O Hf O O O Hf Hf O Hf O Hf Hf Hf Hf O Hf O O Hf O O O Hf Hf Hf O O O O O O O O O O O O Hf Hf O Hf Hf O O O Hf O O Hf O O O O O Hf O O O O O O Hf O O Hf O O O O Hf Ti O O Ti Ti Ti O O O O O Ti O O O O O O O Mo Ti O O Mo O O", "tags": "00000010100110011001011100111000000101111111001101010010101110101011111111121122221111221121212211222221111222121122121111112121212212212211222211111111111111111111111111", "positions_angstrom": [[5.554, 1.892, 6.024], [6.562, 4.452, 5.516], [10.26, 9.547, 7.462], [0.335, 1.472, 8.58], [4.855, 10.169, 7.389], [3.696, 0.195, 5.048], [8.353, 5.79, 11.517], [0.95, 10.071, 5.135], [1.219, 4.778, 10.06], [6.982, 8.707, 7.49], [5.445, 3.518, 6.319], [3.14, 7.914, 13.518], [6.942, 2.008, 18.073], [2.313, 3.588, 5.952], [0.058, 5.784, 7.727], [3.552, 7.034, 9.358], [7.911, 6.344, 15.552], [0.138, 5.9, 6.113], [1.889, 1.726, 8.184], [3.515, 7.101, 12.174], [4.656, 7.613, 8.294], [2.12, 6.859, 8.664], [7.981, 8.75, 18.936], [7.877, 3.861, 9.722], [2.177, 0.62, 5.508], [10.296, 10.442, 8.79], [8.349, 8.387, 17.431], [2.225, 0.866, 11.614], [0.956, 3.764, 12.516], [8.821, 9.131, 5.431], [3.919, 3.954, 5.861], [5.776, 3.847, 7.908], [0.394, 7.495, 5.763], [2.238, 0.575, 7.117], [6.264, 9.827, 5.248], [5.652, 10.389, 11.122], [7.304, 8.705, 5.876], [3.368, 1.837, 10.864], [0.781, 6.056, 9.132], [10.425, 6.925, 12.602], [8.826, 10.401, 9.479], [6.407, 5.942, 9.684], [2.528, 5.814, 12.158], [1.97, 4.462, 11.477], [7.601, 5.665, 5.959], [6.919, 4.729, 8.712], [8.602, 10.078, 11.069], [4.772, 9.623, 12.25], [7.612, 5.646, 7.581], [4.027, 5.565, 9.942], [9.173, 5.46, 5.512], [6.137, 6.912, 18.06], [2.057, 3.175, 7.5], [10.387, 9.056, 5.919], [0.836, 9.835, 9.947], [5.102, 0.3, 5.905], [5.386, 5.567, 10.881], [5.566, 8.991, 8.254], [8.458, 3.328, 12.419], [0.89, 10.388, 11.482], [7.771, 4.274, 11.33], [7.103, 7.134, 5.422], [5.063, 6.584, 12.101], [1.957, 2.213, 5.086], [9.382, 7.018, 11.366], [1.336, 4.87, 5.602], [5.748, 9.5, 9.769], [8.656, 8.478, 11.359], [3.2, 3.372, 11.315], [10.238, 6.934, 9.993], [2.948, 1.654, 9.341], [7.187, 0.162, 11.573], [5.053, 2.867, 17.69], [6.424, 9.332, 19.127], [4.746, 6.673, 15.538], [1.412, 7.522, 22.321], [7.948, 3.556, 16.082], [8.428, 4.837, 19.828], [8.411, 6.156, 23.797], [10.162, 4.857, 23.426], [4.914, 2.273, 22.324], [4.914, 6.154, 23.793], [9.496, 7.166, 16.378], [8.361, 2.054, 20.2], [10.165, 6.038, 19.496], [6.253, 5.76, 16.369], [6.66, 10.106, 23.423], [6.664, 4.86, 23.424], [1.348, 3.606, 16.376], [6.682, 0.851, 19.654], [6.66, 8.633, 22.031], [1.502, 7.151, 20.21], [1.411, 2.271, 22.325], [1.021, 10.007, 19.552], [1.41, 8.962, 23.846], [8.41, 0.904, 23.8], [4.504, 2.908, 14.458], [10.176, 1.018, 19.74], [10.16, 10.108, 23.424], [3.162, 3.383, 22.039], [10.162, 3.383, 22.038], [8.408, 8.963, 23.843], [4.915, 3.713, 23.85], [4.58, 9.043, 16.925], [4.658, 0.81, 18.218], [3.471, 9.373, 19.399], [4.944, 7.276, 20.247], [4.908, 0.904, 23.796], [10.162, 8.633, 22.034], [3.162, 8.634, 22.034], [9.919, 3.984, 14.549], [8.411, 7.521, 22.318], [3.226, 7.855, 15.69], [0.187, 7.527, 18.141], [4.911, 7.522, 22.319], [3.163, 4.857, 23.426], [1.469, 2.054, 20.195], [1.412, 6.152, 23.794], [9.772, 8.475, 14.804], [6.491, 5.748, 19.772], [8.324, 7.51, 19.988], [4.941, 1.868, 20.248], [3.107, 5.587, 19.704], [8.667, 1.374, 14.523], [8.412, 3.714, 23.85], [5.163, 4.039, 16.038], [10.159, 6.104, 21.838], [6.426, 2.932, 13.954], [8.412, 2.271, 22.326], [4.865, 4.75, 20.127], [1.411, 3.711, 23.853], [3.154, 0.855, 21.839], [8.658, 10.16, 19.414], [3.162, 6.106, 21.839], [10.157, 0.855, 21.84], [3.139, 0.826, 19.719], [4.911, 8.962, 23.847], [6.659, 0.856, 21.839], [8.431, 3.585, 18.154], [3.338, 3.727, 18.41], [1.408, 0.903, 23.798], [6.663, 6.105, 21.836], [6.664, 3.384, 22.036], [3.16, 10.109, 23.424], [1.538, 3.12, 18.052], [9.865, 0.338, 11.81], [3.264, 9.895, 14.999], [0.644, 7.979, 13.871], [4.794, 8.206, 18.604], [1.671, 8.508, 18.734], [2.087, 9.181, 17.053], [3.92, 1.35, 13.362], [4.891, 1.308, 10.876], [2.87, 4.03, 14.272], [6.118, 4.295, 11.571], [3.299, 10.201, 13.2], [3.262, 6.995, 18.174], [4.238, 1.735, 16.036], [1.21, 4.721, 19.285], [9.475, 5.368, 17.63], [1.316, 7.05, 15.341], [10.148, 2.434, 18.264], [1.36, 9.458, 12.731], [1.133, 3.388, 14.406], [3.489, 0.132, 16.821], [6.492, 4.458, 18.109], [2.247, 1.299, 17.85], [8.21, 2.969, 14.352], [1.194, 1.704, 14.362], [3.294, 7.898, 10.74]]}, "run_times": ["melt and quench of 2 cells with the learned potential PET-MAD, 64 runs (170 atoms): 2,052 to 5,872 s each on 4 vCPUs (AMD EPYC, Intel Xeon).", "r²SCAN relaxation, 127 runs (170 atoms): 117 to 719 s each on 16 vCPUs (AMD EPYC, Intel Xeon).", "HSE06 single point, 4 runs (170 atoms): 478 to 1,026 s each on 16 vCPUs (AMD EPYC, Intel Xeon)."]}